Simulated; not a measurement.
{"material": "amorphous SiO₂/largely crystalline HfO₂ with an oxide layer of 75% Ta and 25% Pm", "family": "dipole layers between amorphous silica and largely crystalline hafnia", "design": {"dopant": "Pm", "codopant": "Ta", "share": 75}, "added_cations_1e14_per_cm2": {"Pm": 1.81, "Ta": 5.44}, "method": "Learned potentials made this structure. NEP89 quenched the two films, and PET-MAD relaxed them, and then, with every mass set to 25 u, melted the middle of the stack at 5000 K, held it at 3200 K for 4.5 ps, cooled it to 1400 K in 9 ps and then to 100 K, and relaxed it. r²SCAN in our DFT code at 500 eV (PAW, Γ point, dipole correction) then relaxed it for up to 12 steps, towards 0.12 eV/Å. Atoms tagged 0 stayed where the potentials put them, and those tagged 2 moved as one body. The undoped stacks' and crystalline oxides' values were calculated beforehand in our DFT code, with the same PAW files. A threshold shift is the vacuum step of a blank, which is the same stack with a layer of HfO₂, less this stack's. The learned potential is poor for open 4f shells, so it melted La in place of Pm, and only the DFT relaxation tells the two apart. There Pm is trivalent, with its 4f electrons held in the core, so their levels are left out of the gap.", "check_against_measurements": "This method missed its check: for six elements, differences between mean shifts were 0.32 V off, where 0.25 was allowed and predicting no change gives 0.44. That supports a large change's direction, and not its size. The other quantities are unchecked. No measured shift was compared for Pm.", "limits": "There is no silicon channel, gate metal or fixed charge, and the layer was put at the interface by hand. The potentials have no explicit long-range electrostatics. PET-MAD's energies favour large dipoles more than r²SCAN's do, so it probably exaggerates differences between layers. The slab's free faces can set its gap. The melt's height is fixed by an assumed volume for each oxide, which the added thickness mostly repeats.", "note": "This is one small glass. Its step scatters from glass to glass by 0.6 to 1.2 V, depending on the layer, so only the mean of many is a prediction. A state's shares are as our DFT code divides it among the atoms, and another division would give other shares.", "caution": "Some of these results are doubtful; see the notes after them.", "zero_of_the_shifts": "The blank only adds HfO₂ to HfO₂, which should shift nothing, yet its vacuum step lies 0.26 ± 0.05 V from that of the stack with no layer, for an unknown cause. So the zero of these shifts is unsure by about that much, and those from the blank were mostly more negative than the measured ones. This layer's mean shift is negative from the blank and positive from the stack with no layer, so the calculation doesn't show which way it moves a threshold.", "threshold_shift_of_all_cells_V": {"mean": -0.23, "standard_error": 0.068, "cells": 128, "mean_from_the_stack_with_no_layer": 0.035}, "r2SCAN": {"vacuum_step_hafnia_less_silica_eV": -2.053, "slab_gap_eV": 4.003, "highest_filled_state_shares": {"O": 0.96, "Si": 0.0, "Hf": 0.04, "Pm": 0.0, "Ta": 0.0}, "lowest_empty_state_shares": {"O": 0.4, "Si": 0.0, "Hf": 0.55, "Pm": 0.0, "Ta": 0.05}, "threshold_shift_V": 0.684, "largest_force_left_eV_per_angstrom": 0.107, "dopants": {"Pm": {"effective_coordination_number": 5.69, "oxygen_bond_angstrom": 2.344, "share_of_its_oxygens_on_Si": 0.0, "share_of_its_oxygens_on_Hf": 0.69}, "Ta": {"effective_coordination_number": 4.73, "oxygen_bond_angstrom": 1.923, "share_of_its_oxygens_on_Si": 0.12, "share_of_its_oxygens_on_Hf": 0.54}}, "Si_O_Si_bridges": 46, "oxygens_on_one_Si": 4, "O_O_bonds": 0}, "structure_from_the_learned_potentials": {"cell_angstrom": [10.5, 10.5, 30.0], "elements": "O O Si O O O O Si Si O O Si O O O Si O O Si Si Si O O Si O O O Si O O Si Si O O O O O Si Si O O O Si Si O O Si O O Si O O O O O O O O O Si O Si Si O O O O Si Si O O Si Hf O O O Hf Hf O O O Hf O Hf O Hf Hf O O Hf Hf O O O O Hf O O O O Hf Hf O Hf Hf O O O O O O O O O Hf Hf Hf Hf O O O O O Hf O O Hf O O O O Hf O O O Hf Hf O O O Hf O O O O O O Pm O O Ta O O O O Ta O O Ta O Ta O O Pm O O O Ta Ta O", "tags": "10001011101011000110110111110011001110110101000100010101111001010000100011221212111121222222212221121212211211221112122212211111111212221122122111111111111111111111111111", "positions_angstrom": [[10.082, 2.718, 10.596], [0.514, 7.755, 8.192], [7.578, 5.099, 6.23], [5.448, 2.96, 7.584], [0.15, 0.058, 11.02], [6.96, 9.418, 6.013], [10.458, 8.071, 11.848], [9.796, 3.678, 11.85], [2.605, 0.58, 9.544], [1.35, 4.02, 5.646], [1.41, 9.691, 13.158], [0.034, 3.964, 6.63], [1.343, 1.534, 9.309], [4.019, 9.189, 12.76], [3.249, 5.728, 5.876], [6.077, 6.374, 8.484], [7.47, 6.648, 5.656], [9.756, 6.453, 9.863], [10.426, 1.282, 10.013], [3.808, 7.034, 6.64], [6.814, 3.083, 11.738], [8.213, 3.894, 11.638], [5.039, 7.69, 5.811], [7.757, 0.321, 12.516], [2.339, 4.125, 11.834], [7.884, 0.251, 10.874], [6.242, 2.14, 10.467], [5.518, 5.959, 11.452], [6.71, 7.757, 7.917], [0.316, 5.029, 7.822], [6.522, 0.535, 9.994], [2.867, 10.334, 12.627], [4.504, 6.445, 8.014], [2.979, 3.756, 7.717], [7.218, 1.86, 12.829], [2.829, 0.224, 11.077], [2.217, 6.204, 13.764], [4.164, 3.02, 8.541], [9.753, 6.65, 11.473], [9.2, 10.292, 13.073], [4.05, 3.232, 5.393], [1.879, 5.79, 9.689], [5.555, 2.891, 5.978], [10.492, 9.632, 12.313], [9.461, 0.794, 8.824], [3.743, 1.508, 8.95], [9.966, 0.881, 7.295], [5.539, 9.85, 10.648], [0.534, 10.145, 6.982], [2.902, 4.169, 6.126], [2.411, 9.718, 8.722], [6.288, 6.108, 10.036], [6.595, 4.036, 5.466], [5.844, 4.413, 12.017], [0.008, 2.388, 7.018], [6.639, 9.755, 13.006], [5.851, 7.409, 12.167], [3.93, 6.096, 11.245], [10.482, 5.213, 11.866], [0.559, 6.25, 8.833], [9.084, 4.483, 6.065], [5.501, 9.01, 12.107], [1.488, 8.949, 7.636], [4.06, 3.97, 9.857], [8.576, 0.774, 6.484], [6.12, 1.372, 5.803], [6.996, 5.216, 7.766], [7.029, 0.372, 6.739], [2.978, 4.961, 10.599], [2.605, 8.134, 6.75], [6.599, 0.377, 8.363], [6.583, 7.89, 6.293], [3.805, 1.976, 15.115], [2.767, 9.092, 20.936], [6.388, 5.6, 24.599], [1.469, 0.352, 22.792], [4.134, 3.71, 20.534], [2.58, 9.099, 23.074], [2.806, 2.17, 20.803], [9.246, 3.85, 22.594], [4.485, 8.755, 18.679], [1.802, 2.137, 18.591], [8.118, 1.97, 20.953], [9.448, 0.315, 20.485], [3.946, 2.102, 24.563], [6.83, 2.167, 19.34], [10.494, 0.348, 24.18], [3.999, 0.352, 22.599], [9.194, 2.101, 24.554], [2.583, 2.101, 23.083], [7.83, 5.599, 23.071], [9.193, 5.604, 24.55], [6.389, 9.095, 24.599], [5.327, 1.982, 20.771], [1.137, 2.1, 24.607], [5.244, 0.346, 24.184], [3.996, 3.849, 22.599], [5.375, 9.15, 20.981], [2.516, 7.224, 19.065], [6.715, 3.847, 22.792], [4.048, 7.512, 20.452], [5.243, 7.347, 24.177], [8.265, 7.387, 18.764], [5.244, 3.848, 24.184], [7.832, 2.099, 23.076], [8.065, 9.088, 20.835], [7.007, 2.073, 17.224], [1.466, 3.85, 22.793], [5.864, 4.074, 19.593], [0.011, 8.412, 17.533], [9.244, 7.348, 22.587], [6.716, 0.348, 22.789], [0.301, 1.404, 17.413], [3.186, 5.567, 20.903], [4.209, 0.246, 20.51], [10.491, 3.849, 24.182], [7.145, 5.457, 18.838], [2.58, 5.601, 23.077], [1.136, 5.602, 24.601], [9.248, 0.353, 22.592], [1.704, 5.943, 16.899], [3.994, 7.347, 22.593], [6.389, 2.096, 24.603], [4.137, 10.318, 17.329], [3.119, 3.947, 18.75], [4.734, 0.24, 15.569], [1.648, 8.97, 18.736], [8.243, 3.74, 18.83], [0.673, 3.861, 18.47], [8.8, 2.741, 15.68], [2.691, 0.246, 19.004], [10.491, 7.349, 24.174], [9.58, 8.046, 14.927], [1.463, 7.35, 22.782], [3.946, 9.097, 24.549], [7.83, 9.098, 23.069], [6.529, 8.814, 19.242], [5.477, 2.994, 14.934], [6.714, 7.349, 22.782], [1.138, 9.096, 24.599], [9.405, 7.377, 20.441], [9.195, 9.1, 24.544], [3.944, 5.602, 24.554], [2.497, 9.192, 16.865], [0.317, 6.064, 19.815], [7.58, 4.802, 14.485], [8.524, 6.658, 12.555], [1.467, 7.69, 15.268], [2.456, 3.519, 14.774], [8.414, 0.649, 18.778], [8.983, 1.354, 16.946], [0.081, 9.12, 20.106], [8.16, 6.633, 16.266], [5.604, 0.43, 18.88], [0.343, 1.615, 20.065], [8.807, 6.236, 14.443], [3.189, 1.718, 17.059], [8.912, 10.269, 16.058], [8.756, 8.384, 16.759], [7.033, 9.0, 17.296], [1.515, 4.493, 13.551], [6.444, 4.821, 17.053], [0.016, 3.152, 13.171], [9.855, 3.822, 20.39], [10.428, 5.441, 14.616], [3.137, 1.142, 13.47], [8.198, 5.712, 20.846], [6.987, 3.541, 15.836], [1.813, 5.416, 18.599], [5.835, 6.856, 19.639]]}, "structure_after_r2SCAN": {"cell_angstrom": [10.5, 10.5, 30.0], "elements": "O O Si O O O O Si Si O O Si O O O Si O O Si Si Si O O Si O O O Si O O Si Si O O O O O Si Si O O O Si Si O O Si O O Si O O O O O O O O O Si O Si Si O O O O Si Si O O Si Hf O O O Hf Hf O O O Hf O Hf O Hf Hf O O Hf Hf O O O O Hf O O O O Hf Hf O Hf Hf O O O O O O O O O Hf Hf Hf Hf O O O O O Hf O O Hf O O O O Hf O O O Hf Hf O O O Hf O O O O O O Pm O O Ta O O O O Ta O O Ta O Ta O O Pm O O O Ta Ta O", "tags": "10001011101011000110110111110011001110110101000100010101111001010000100011221212111121222222212221121212211211221112122212211111111212221122122111111111111111111111111111", "positions_angstrom": [[10.081, 2.763, 10.557], [0.514, 7.755, 8.192], [7.578, 5.099, 6.23], [5.448, 2.96, 7.584], [0.137, 0.109, 11.033], [6.96, 9.418, 6.013], [10.371, 8.111, 11.79], [9.744, 3.713, 11.805], [2.599, 0.584, 9.542], [1.35, 4.02, 5.646], [1.37, 9.657, 13.142], [0.034, 3.964, 6.63], [1.342, 1.543, 9.301], [4.005, 9.256, 12.785], [3.249, 5.728, 5.876], [6.077, 6.374, 8.484], [7.47, 6.648, 5.656], [9.723, 6.451, 9.815], [10.423, 1.312, 10.004], [3.808, 7.034, 6.64], [6.77, 3.11, 11.706], [8.167, 3.91, 11.558], [5.039, 7.69, 5.811], [7.727, 0.362, 12.508], [2.295, 4.176, 11.855], [7.858, 0.281, 10.87], [6.203, 2.157, 10.443], [5.496, 5.992, 11.448], [6.71, 7.757, 7.917], [0.316, 5.029, 7.822], [6.498, 0.552, 9.987], [2.809, 10.346, 12.628], [4.504, 6.445, 8.014], [2.979, 3.756, 7.717], [7.18, 1.902, 12.812], [2.808, 0.224, 11.074], [2.071, 6.277, 13.78], [4.164, 3.02, 8.541], [9.689, 6.684, 11.412], [9.17, 10.332, 13.062], [4.05, 3.232, 5.393], [1.866, 5.802, 9.697], [5.555, 2.891, 5.978], [10.451, 9.656, 12.3], [9.461, 0.794, 8.824], [3.743, 1.508, 8.95], [9.966, 0.881, 7.295], [5.516, 9.872, 10.644], [0.534, 10.145, 6.982], [2.902, 4.169, 6.126], [2.411, 9.718, 8.722], [6.279, 6.13, 10.039], [6.595, 4.036, 5.466], [5.814, 4.442, 12.008], [0.008, 2.388, 7.018], [6.615, 9.791, 13.004], [5.802, 7.445, 12.171], [3.908, 6.119, 11.229], [10.418, 5.258, 11.845], [0.559, 6.25, 8.833], [9.084, 4.483, 6.065], [5.469, 9.05, 12.108], [1.488, 8.949, 7.636], [4.032, 3.968, 9.864], [8.576, 0.774, 6.484], [6.12, 1.372, 5.803], [6.996, 5.216, 7.766], [7.029, 0.372, 6.739], [2.96, 4.97, 10.605], [2.605, 8.134, 6.75], [6.599, 0.377, 8.363], [6.583, 7.89, 6.293], [3.635, 2.033, 15.09], [2.534, 9.119, 20.884], [6.154, 5.61, 24.53], [1.235, 0.362, 22.724], [3.904, 3.701, 20.473], [2.346, 9.109, 23.006], [2.575, 2.17, 20.737], [9.012, 3.86, 22.526], [4.24, 8.753, 18.631], [1.562, 2.145, 18.565], [7.884, 1.999, 20.891], [9.214, 0.337, 20.427], [3.712, 2.112, 24.494], [6.59, 2.169, 19.274], [10.26, 0.358, 24.111], [3.765, 0.362, 22.53], [8.961, 2.111, 24.485], [2.349, 2.112, 23.015], [7.596, 5.609, 23.002], [8.959, 5.614, 24.481], [6.156, 9.105, 24.53], [5.097, 1.991, 20.716], [0.903, 2.11, 24.538], [5.011, 0.356, 24.115], [3.763, 3.859, 22.531], [5.141, 9.168, 20.918], [2.23, 7.26, 19.059], [6.482, 3.857, 22.723], [3.806, 7.533, 20.384], [5.009, 7.357, 24.108], [8.039, 7.353, 18.67], [5.01, 3.858, 24.116], [7.598, 2.109, 23.008], [7.819, 9.086, 20.769], [6.789, 2.12, 17.16], [1.232, 3.86, 22.725], [5.607, 4.067, 19.496], [-0.24, 8.417, 17.487], [9.01, 7.358, 22.519], [6.482, 0.358, 22.721], [0.062, 1.383, 17.414], [2.928, 5.565, 20.808], [3.972, 0.254, 20.446], [10.257, 3.86, 24.114], [6.901, 5.458, 18.822], [2.346, 5.611, 23.008], [0.902, 5.612, 24.532], [9.014, 0.363, 22.523], [1.446, 5.966, 16.951], [3.76, 7.357, 22.524], [6.155, 2.106, 24.534], [3.895, 10.328, 17.259], [2.889, 3.94, 18.697], [4.564, 0.296, 15.545], [1.398, 8.998, 18.675], [8.017, 3.742, 18.776], [0.435, 3.864, 18.506], [8.623, 2.763, 15.655], [2.441, 0.253, 18.95], [10.257, 7.359, 24.106], [9.502, 8.077, 14.869], [1.229, 7.36, 22.714], [3.712, 9.107, 24.481], [7.596, 9.108, 23.0], [6.294, 8.816, 19.189], [5.302, 3.073, 14.879], [6.48, 7.359, 22.713], [0.904, 9.106, 24.53], [9.158, 7.381, 20.374], [8.961, 9.11, 24.476], [3.711, 5.612, 24.486], [2.268, 9.161, 16.803], [0.066, 6.019, 19.869], [7.498, 4.803, 14.409], [8.417, 6.69, 12.44], [1.226, 7.633, 15.336], [2.314, 3.597, 14.8], [8.177, 0.676, 18.727], [8.754, 1.365, 16.897], [-0.176, 9.126, 20.049], [7.802, 6.804, 16.019], [5.361, 0.44, 18.814], [0.082, 1.668, 20.065], [8.657, 6.298, 14.33], [2.939, 1.715, 17.002], [8.676, 10.298, 15.966], [8.522, 8.435, 16.666], [6.823, 9.071, 17.271], [1.409, 4.564, 13.54], [6.328, 4.908, 16.979], [-0.07, 3.201, 13.147], [9.551, 3.822, 20.323], [10.274, 5.504, 14.604], [2.989, 1.187, 13.456], [7.947, 5.703, 20.785], [6.826, 3.606, 15.765], [1.58, 5.413, 18.646], [5.591, 6.864, 19.595]]}, "notes_on_the_results": {"known_limit": "Where our DFT code holds a lanthanide's 4f shell in the core, it uses pslibrary's PAW files with an added f projector. That projector was set by agreement with VASP, so a repeat in VASP isn't wholly independent. "}, "run_times": ["melt and quench of 2 cells with the learned potential PET-MAD, 64 runs (170 atoms): 2,063 to 6,745 s each on 4 vCPUs (AMD EPYC, Intel Xeon).", "r²SCAN relaxation in our DFT code, 128 runs (170 atoms): 132 to 729 s each on 16 vCPUs (AMD EPYC, Intel Xeon).", "HSE06 single point in our DFT code, 4 runs (170 atoms): 686 to 1,830 s each on 16 vCPUs (AMD EPYC, Intel Xeon)."]}